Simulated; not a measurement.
{"formula": "Ca2Ag3Zn", "space_group": "Cm", "property": "plasma frequency and Fermi velocity", "method": {"name": "r²SCAN", "program": "The DFT code and BoltzTraP2 26.3.1", "known_error": "In our tests on 28 metals, its plasma frequencies missed the measured ones by 13% in the median and were mostly too high, most of all in the magnets Fe and FeSn, at 1.7 and 2.6 times the measured."}, "notes": ["BoltzTraP2 interpolated the bands from 1166 irreducible k-points. The sums over the Fermi surface are at 300 K, without spin–orbit coupling. The plasma frequency is Drude's, unscreened. All electrons are taken to have one mean free path λ, which isn't calculated. Correlations that make electrons heavier are left out."], "values": {"plasma_frequency_eV": 5.13, "rms_fermi_velocity_1e5_m_per_s": 7.3, "resistivity_times_mean_free_path_1e-16_ohm_m2": 14.1, "lowest_plasma_frequency_eV": 4.39, "highest_plasma_frequency_eV": 5.78, "resistivity_times_mean_free_path_along_best_axis_1e-16_ohm_m2": 11.4, "resistivity_times_mean_free_path_along_worst_axis_1e-16_ohm_m2": 18.2}, "structure": {"cell": {"a": 10.798, "b": 4.631, "c": 7.307, "beta": 132.64}, "sites": [["Ca", "2a", 0, 0, 0], ["Ca", "2a", 0.0986, 0, 0.5952], ["Ag", "2a", 0.3761, 0, 0.1813], ["Ag", "2a", 0.4015, 0, 0.605], ["Ag", "2a", 0.71, 0, 0.3981], ["Zn", "2a", 0.7173, 0, 0.0284]], "relaxed_in": "r²SCAN", "starting_structure": "a calculated one from the Open Quantum Materials Database"}, "ground_state": {"method": "r²SCAN", "program": "dft", "energy_above_hull_meV_per_atom": 0, "magnetic_order": "none"}, "notes_on_the_results": {"notes": ["The plasma frequency is 5.78 eV along b, 5.14 at 9° from c and 4.39 at 9° from the normal to the bc plane, with a root mean square of 5.13. On their own k-mesh, these sums have 0.42 states per eV and atom at the Fermi level.", "The resistivity times λ is 11.4 × 10⁻¹⁶ Ω m² along b, 14.4 at 11° from c and 18.2 at 11° from the normal to the bc plane, with a harmonic mean of 14.1."]}, "run_times": {"this_property": ["r²SCAN single point with band energies (6 atoms, 360 k-points, bands at 157 k-points): 39 s on 4 vCPUs (AMD EPYC).", "r²SCAN single point with band energies, 4 runs (6 atoms, 360 k-points): from 15 s (bands at 320 k-points) to 30 s (bands at 1,166 k-points) on 16 vCPUs (AMD EPYC), summing to 92 s.", "BoltzTraP2, band interpolation and Boltzmann transport, 3 runs (6 atoms): from 8 s (5 bands, 428 irreducible k-points) to 10 s (5 bands, 1,166 irreducible k-points) on 4 vCPUs (Intel Xeon), summing to 27 s.", "Together these used 29 vCPU-minutes."]}}